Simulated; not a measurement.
{"formula": "SrEuAu2Sb2", "space_group": "P-3m1", "property": "relaxed structure and formation energy", "method": {"name": "r²SCAN+rVV10", "program": "dft"}, "notes": ["A learned potential took the relaxation's first steps, and DFT finished it. No distortion of lower symmetry was looked for, except any that an order of spins or orbitals brings, so the crystal may be unstable against one.", "The values with spin–orbit coupling rest on a further run, with no atom moved and the spins started along c. All the others leave it out.", "The hull is built from a list of measured and predicted phases of these elements, in the same method. Most of those were relaxed by a learned potential and then loosely by DFT, which in a few left the potential's cell as it was.", "In our tests the cohesive energies of 22 transition metals missed by 0.4 eV per atom on average, and a compound carries its elements' errors in proportion.", "The states at the Fermi level are averaged over about 0.1 eV.", "Our list of phases has no other structure of this formula, so none was compared.", "r²SCAN can make the volume of a compound of divalent Eu 5% too small."], "caution": "Some of these results are doubtful; see the notes after them.", "values": {"formation_energy_eV_per_atom": -0.995, "energy_above_hull_meV_per_atom": 1, "cohesive_energy_eV_per_atom": 3.92, "band_gap_eV": 0.0, "states_at_fermi_level_per_eV_per_atom": 0.11, "unenhanced_sommerfeld_coefficient_mJ_per_K2_per_mol_of_atoms": 0.26, "density_g_per_cm3": 8.99, "volume_Å3_per_atom": 27.0, "magnetic_order": "ferromagnetic", "kind_of_order_is_decided_in_this_method": false, "net_moment_μB_per_formula_unit": 6.99, "formation_energy_with_spin_orbit_eV_per_atom": -0.999, "band_gap_with_spin_orbit_eV": 0.0, "states_at_fermi_level_with_spin_orbit_per_eV_per_atom": 0.14, "dimensions_of_bonding": 3, "is_polar": false, "nearest_neighbours_Å": {"Au–Sb": 2.71, "Eu–Au": 3.37, "Sr–Sb": 3.46}, "neighbours": {"Sr": "6 Sb at 3.46 Å and 6 Au at 3.51 Å", "Eu": "6 Au at 3.37 Å and 6 Sb at 3.42 Å", "Au": "3 Sb at 2.71 Å, 3 Eu at 3.37 Å and 3 Sr at 3.51 Å", "Sb": "3 Au at 2.71 Å, 3 Eu at 3.42 Å and 3 Sr at 3.46 Å"}, "lowest_mixture_of_other_formulas": [{"formula": "EuAuSb", "space_group": "P6_3/mmc", "share_of_atoms": 0.5, "formation_energy_eV_per_atom": -0.989, "structure_is_from": "the Materials Project"}, {"formula": "SrAuSb", "space_group": "P6_3/mmc", "share_of_atoms": 0.5, "formation_energy_eV_per_atom": -1.002}], "energy_above_that_mixture_meV_per_atom": 1}, "structure": {"cell": {"a": 4.687, "c": 8.514}, "sites": [["Sr", "1a", 0, 0, 0], ["Eu", "1b", 0, 0, 0.5], ["Au", "2d", "1/3", "2/3", 0.2634], ["Sb", "2d", "1/3", "2/3", 0.7461]], "relaxed_in": "r²SCAN+rVV10", "before_relaxation": {"source": "a calculated one from the Open Quantum Materials Database", "space_group": "P-3m1", "cell": {"a": 4.722, "c": 8.571}, "sites": [["Sr", "1a", 0, 0, 0], ["Eu", "1b", 0, 0, 0.5], ["Au", "2d", "1/3", "2/3", 0.2625], ["Sb", "2d", "1/3", "2/3", 0.7416]]}}, "notes_on_the_results": {"notes": ["The formation energy is relative to fcc Sr (ferromagnetic in r²SCAN+rVV10, unlike the real metal; the moments lower that metal by about 8 meV per Sr atom), distorted bcc Eu (antiferromagnetic in r²SCAN+rVV10), fcc Au and rhombohedral Sb.", "The magnetic order is undecided, since the lowest states are too close to rank with confidence.", "It has no gap, as the valence and conduction bands overlap, by at least 0.59 eV. r²SCAN puts europium's filled 4f states too high, which often closes a gap, and then makes its magnetic order unreliable. In that functional the crystal's electrons nearly fill whole bands, so the real one may well be a semiconductor.", "With spin–orbit coupling it has no gap, as the valence and conduction bands, of both spins together, overlap by at least 0.32 eV. Without it there is none, as they overlap by at least 0.39 eV. The two overlaps come from different k-points, so a change in them needn't all be the coupling's.", "r²SCAN+rVV10 can choose the wrong magnetic order in a metal."], "on_the_method": {"known_error": "On compounds with a large volume per atom in our tests, it missed measured formation enthalpies by 0.06 eV per atom and volumes by 1.7% on average. Its competing phases and elements may have used any of our builds. Put on one zero, their energies agreed within 0.13 meV per atom in nine of ten, but about one magnetic run in fifty ended in another state."}}, "run_times": {"relaxation_and_ground_state": ["The learned potential PET-OMat, first guess at the structure, which DFT may not use (6 atoms): 13 s on 4 vCPUs (AMD EPYC).", "r²SCAN+rVV10 single point, 3 runs (6 atoms, spin-polarised): from 10 s (75 k-points) to 23 s (450 k-points, light settings) on 4 vCPUs (Intel Xeon), summing to 53 s.", "r²SCAN+rVV10 single point, 7 runs (spin-polarised): from 10 s (6 atoms, 500 k-points, light settings) to 48 s (12 atoms, 250 k-points, light settings) on 16 vCPUs (Intel Xeon), summing to 2.3 min.", "r²SCAN+rVV10 relaxation (6 atoms, 288 k-points, spin-polarised, 5 steps): 12 s on 16 vCPUs (Intel Xeon).", "r²SCAN+rVV10 single point with band energies, 4 runs (6 atoms, 648 k-points, spin-polarised): from 14 s (bands at 35 k-points) to 36 s (bands at 575 k-points) on 16 vCPUs (Intel Xeon), summing to 87 s.", "r²SCAN+rVV10 single point with density of states (6 atoms, 144 k-points, 1,152-point k-mesh for the density of states, spin-polarised): 13 s on 16 vCPUs (Intel Xeon).", "r²SCAN+rVV10+SOC single point with density of states (6 atoms, 144 k-points, 1,152-point k-mesh for the density of states): 30 s on 16 vCPUs (Intel Xeon).", "r²SCAN+rVV10+SOC single point with band energies (6 atoms, 144 k-points, bands at 16 k-points): 15 s on 16 vCPUs (Intel Xeon).", "Together these used 83 vCPU-minutes."]}}